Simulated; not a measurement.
{"film": "CoAl", "face": "CoAl(110)", "precursor": "Co(iPr-dad)2", "co_reactants": ["AlCl3", "H2"], "abbreviations": {"iPr-dad": "1,4-diisopropyl-1,4-diazabutadiene, C8H16N2"}, "about": "A calculated cycle of thermal atomic layer deposition (ALD), in growth on one face of the film itself, so it says nothing of nucleation on another material. Its values are calculated, and use a measurement only where they say so. The precursor and the process may never have been tried, and volatility wasn't calculated. * marks an adsorbed species, (g) a gas and (s) a solid. Formulas show which atoms are joined, and no multiple bonds.", "caveat": "In rev-vdW-DF2's tests of this slab with Cl, CO and an adatom, a finer k-mesh than the energies' moved an energy of adsorption by up to 0.02 eV (0.8%), a wider cell (where the site was the same) by 0.006 eV (0.3%), and more held layers by 0.04 eV (1.9%), where the percentages are of those energies' mean size. The clean slab has no moment in rev-vdW-DF2, but r²SCAN+rVV10 has a magnetic state that is 41 meV an atom lower, which isn't used.", "series": ["Thermal ALD on CoAl(110) with AlCl3 and then H2, in which the metal's precursor changes", "Thermal ALD on CoAl(110) from Co(iPr-dad)2, in which the co-reactant changes", "Thermal ALD from Co(iPr-dad)2 and AlCl3 and then H2, in which the film or its face changes"], "conditions": "Co(iPr-dad)2 at 10 Pa for 2 s, then AlCl3 at 100 Pa for 10 s, then H2 at 100 Pa for 10 s, each followed by 5 s in vacuum. Single AlCl3 units are in equilibrium with larger molecules, which are taken to land as such units with no barrier.", "method": {"slab": "The slab was cut from the crystal at rev-vdW-DF2's lattice (a = 2.839 Å), and is 6.2 Å thick, with its lowest 50% of atoms held and Al and Co outermost. It's the face that NiAl and RhAl have lowest in rev-vdW-DF2, and its surface energy is 5% above that of CoAl's own lowest, (210), at the middle of the film's range of chemical potentials.", "dft": "Plane-wave PAW DFT in our DFT code. Each adsorbed fragment and each step was calculated alone on a slab about 11 to 14 Å wide. Learned potentials proposed poses and paths, and rev-vdW-DF2 gave the structures and the adsorbates' harmonic vibrations. r²SCAN+rVV10, optB88-vdW and RPBE are single points on those. optB88-vdW is close kin to rev-vdW-DF2, so their agreement shows little. RPBE has no dispersion, and can leave a molecule unbound on those structures, which acts as a false barrier to its landing, so its kinetics means little for bulky precursors. r²SCAN+rVV10 would make this slab a magnet, so for states with a moment it ran without spin, and rev-vdW-DF2's change with spin was added. ", "network": "The steps were listed by rule: the loss of each ligand, the scissions of small fragments, chosen transfers of H and of ligands, and the ways to volatile products. A step outside that list may be faster. A metal complex or silane that any of our cycles doses is taken only in the pose in which it lands, even where a step makes it on the face. Some have a form that is lower by 0.2 to about 2 eV, so such a step can be far too slow. A larger ligand breaks down only by the one or two routes that a rough search with the learned potential PET-MAD found easiest, and takes H in one order. That choice matters: for one Ru precursor, adding other cycles' carbon fragments cut the growth 7 to 600 times, and the precursor's own deposition thousands of times. The co-reactant by itself runs on all this cycle's steps, which depend on the precursor's ligands, so its own deposit, and whether growth counts as self-limited, can differ greatly between cycles on one face.", "rates": "Harmonic transition-state theory, on the adsorbates' own modes less a saddle's lowest, with those under 50 cm⁻¹ raised to that, and ideal gases with their full entropy. There's no tunnelling, and equivalent paths count once. Diffusion and a molecule's landing in its adsorbed state are assumed to have no barrier. An atom joins or leaves a solid, with no barrier, as a bare adatom. On a flat face a lone one usually lies well above the solid, so the last ligand may leave more easily at a real step or island. A metal atom can also do so with one of the face's O, as at a kink, and in a further run with one halogen. Either can give etching, which may or may not be real. Where DFT's layers of a compound film's own elements, or of Al or Zn, gather into islands, atoms also pass straight between those and the solids, which can speed etching as well as growth, though a step's values are a lone adatom's. Other atoms first have to leave theirs.", "simulation": "Our own mean-field rate equations, with 15 sites a nm² and nothing fitted to measurements, ran from the clean face for up to 100 cycles. Residues can go on building up for thousands, so even a growth that isn't marked as still changing may later fall, or stop. By-products never return, one with a metal, Si or B but no C or H leaves no faster than its vapour pressure in that functional allows (where it isn't also a reactant, and the calculated solids and 100 Pa of O2 can make it up; RPBE's is often many powers of ten above the others', and can give false etching), and the face keeps its structure. In a cycle, residues stay on top and block the face, and a solid that their chemical potentials favour is only noted. The precursor was also run by itself, on the steps that all its cycles on this face share, and once more with its metal's carbides, nitrides, oxides and phosphides free to grow and one atomic layer of the film within reach. Any carbon of its own can also become graphite, with no barrier, in a third such run, and in no other. In those three its own O, and its N except on a nitride, are crowded as its other fragments are. No other solid has a surface of its own, so the model can miss the growth of an oxide that ends a real window. The cycles ended sooner only where they repeated exactly, or were very slow to integrate. Any others are marked as still changing if their deposit varied by over 5% plus 0.005 atoms a nm² in the last 30, unless they swing. A swing's mean can depend on the time steps. The metal and each calculated compound of the film's two elements can grow, with no barrier to nucleation or to mixing, though a bare metal atom reaches a compound only through its pure solid, and one atomic layer of the earlier film can react in each cycle, or in the whole of a reactant's run by itself. Many windows rest on that depth. Bare foreign adatoms that are under 1e-20 a site name no solid, unless the face also holds islands of them, or bare carbon chains.", "crowding": "A fragment's binding weakens as in DFT's layers of it, or of one with the same two or more atoms other than H, and steeply beyond the densest, which a small cell can make too sharp for a large ligand. Any other, and NH3, is raised by the layer's spreading pressure times its van der Waals footprint, and if it's volatile by at most its binding. Any attraction in DFT's layers is left out, unless single atoms gather into islands. A gas with a calculated vapour pressure counts as volatile above 1e-4 Pa, a sharp switch that can itself start or stop the growth. Only this cycle's own layers lend their curves, so another cycle on this face may crowd the same fragment differently. A molecule that may lie on top of the layer takes almost no room, so one that evaporates slowly can pile up past a layer. A metal complex's saddle is raised as its reactants are, and any other by the mean of its two sides. There are no hydrogen bonds between unlike species, so NH3 and H2O are hindered too much. In 5678 of our rev-vdW-DF2 calculations of a fragment or a saddle in a layer of another, made after this rule was chosen, the mean rise was 0.52 eV, and 0.80 eV by this rule, whose mean error was 0.50 eV (77% of the rises' mean size). 40% of those layers were of O, CO, Cl or F, and 75% on pure metals. A full layer can jam, since a step's products need their whole size in it, which can give a false lack of growth. Growth can be very sensitive to those sizes: making one residue 7% smaller cut one cycle's a hundredfold, and giving fragments that differ only in H their own sizes, in place of one, moved some onsets by over 200 K, in several functionals alike. The model also assumes that H crowds only H, that bare metal atoms crowd only each other, that a co-reactant's own O, N, halogen, Si, B, Al or Zn species crowd only each other (but for O beside a halide or oxide precursor), and that all the rest crowd each other. In DFT's layers those groups do crowd each other. The assumption stands in for a real layer's defects and for reactions on top of it, so the groups' amounts can add up to more than a real face holds. One further run has a single group. Where a layer was calculated in two cells, and its lone fragment binds more strongly in the wider one than in the narrower, that gain is left out, as is any smaller repulsion."}, "checks_against_measurements": ["This model missed our pass mark against published processes (70% of each outcome right, and temperatures within 50 K, better than guessing their median and 75% in order). So did an earlier version, whose cases guided its changes. It ran at its own doses, on flat faces, and is fitted to no case, but wasn't built blind to any. Growth counted, self-limited or not, at any temperature that the paper tried, unless one foreign solid stayed favoured. The figures are rev-vdW-DF2's. Its new cases are too few for a pass. Of 6 processes that grew the metal, it grew it in 3, but all of those are just old cases with one more dose. In 6 that grew an oxide or a nitride, it grew no metal, but nothing else either. For 7 precursors, its temperatures of decomposition were a mean 219 K from the published ones (42% of the absolute temperature; +162 K with its sign), or 120 K (23%; +40 K) if their carbon can become graphite, against 85 K for guessing their median. Many of the published ones are only upper bounds, and one is disputed. On the old cases, which are no test of the changes, it grew the metal in 19 of the 24 that did (RPBE in 4, and rev-vdW-DF2 in 2 if every adsorbate crowds every other), and wrongly in 3 of the 11 that didn't. It was off by 78 K (16%; +58 K) in 18 lowest reported temperatures of growth, against 47 K for guessing, and by 267 K (50%; +255 K) in 8 of decomposition, or 126 K (24%; +37 K) with graphite, against 86 K. Temperatures outside 50 to 650 °C count as those ends, and without graphite 9 of the 15 precursors didn't decompose below 650 °C. Most of the processes that grew the metal burn the ligands of Ru, Rh or Ir, and none confirms the model's growth from a chloride, or of a silicide or an aluminide.", "Against the tabulated enthalpies of 26 whole reactions of 12 precursors (halides, carbonyls and RuO₄), for each molecule of precursor, the mean absolute error was 1.57 eV (47% of the mean size) in rev-vdW-DF2, 1.59 (47%) in r²SCAN+rVV10, 1.94 (57%) in optB88-vdW and 1.76 (52%) in RPBE. Every one was too far uphill in every method, so the methods' spread doesn't show this error. VASP repeated three of them in all but RPBE, and was a further 0.05 to 0.36 eV uphill (2% to 13% of the error). In rev-vdW-DF2, 93 differences between them of over 0.3 eV (5.1 on average) were 15% off, and 95% had the right sign. So rev-vdW-DF2 missed our pass mark (0.5 eV and 15%). For 3 that burn two precursors' ligands, the mean absolute error was 5.53 eV (8.9% of the mean size) in rev-vdW-DF2, 4.46 (7.1%) in r²SCAN+rVV10, 5.67 (9.1%) in optB88-vdW and 4.88 (7.8%) in RPBE. So rev-vdW-DF2 missed our pass mark (the same).", "Against 15 barriers of small molecules on Ru, Rh, Ir and NiAl, derived from measurements (three are those of functionals that match molecular beams, one of them RPBE), the mean absolute error was 0.41 eV (46% of the mean size) in rev-vdW-DF2, 0.50 (55%) in r²SCAN+rVV10, 0.35 (39%) in optB88-vdW and 0.16 (18%) in RPBE. On average rev-vdW-DF2 put the 7 from the gas 0.56 eV (77%) too low, the 5 splittings on the surface 0.29 eV (31%) too low and the 3 recombinations 0.28 eV (22%) too high. In rev-vdW-DF2, 29 differences between them of over 0.2 eV (0.87 on average) were 58% off, and 86% had the right sign. So rev-vdW-DF2 missed our pass mark (0.2 eV and 25%, with differences under 50% off and 85% right in sign). RPBE met it. Trends between faces are barely tested. No measured case had a halogen, a precursor or a large ligand, or was on Mo or a silicide.", "Against 9 binding energies of H, O and small molecules on Ru, Rh and Ir, derived from measurements, the mean absolute error was 0.33 eV (29% of the mean size) in rev-vdW-DF2, 0.49 (43%) in r²SCAN+rVV10, 0.33 (29%) in optB88-vdW and 0.29 (25%) in RPBE. In rev-vdW-DF2, all of them were too strong. RPBE's error is mostly that of NH₃ and two alkanes, which it binds too weakly or not at all. In rev-vdW-DF2, 7 differences between them of over 0.2 eV (0.61 on average) were 25% off, and 100% had the right sign. So rev-vdW-DF2 missed our pass mark (0.2 eV and 25%, with differences under 50% off and 85% right in sign). Trends between faces are barely tested. No measured case had a halogen, a precursor or a large ligand, or was on Mo or a compound."], "this_network": {"fragments": 81, "steps": {"with a saddle": 110, "with no saddle on their lowest proposed path": 2, "with an estimated top": 1, "dropped, since a fragment of theirs falls apart by itself": 1}, "layers": 16}, "how_steps_are_given": "Each functional's list is the reaction energy and the barrier (electronic, in eV), and log10 of the rate constant per second at 200, 300 and 400 °C. All are for the bare face, and count from reactants that lie apart, so crowding changes them. A rate is the constant times each reactant's coverage, and a landing's is for one site at its dose's pressure. The bonds and the prefactor are rev-vdW-DF2's, and the prefactor goes with the electronic barrier at 300 °C. The lists of fastest steps rank only scissions, chosen transfers and desorption, and not additions or most other reverse steps, which may be faster.", "cycle": {"simulation": "rev-vdW-DF2's at 375 °C", "outcome": "self-limited growth, off the film's composition, with solid AlN favoured", "its last cycle's balance for each Co atom, to two figures, without traces but with side reactions, which an endless supply of gas can make huge": "Co(iPr-dad)2(g) + 0.17 AlCl3(g) + 5.9 H2(g) → 0.2 CoAl(s) + 0.8 Co(s) + 0.42 CH3CHCH2(g) + 1.8 C2H4(g) + 3.9 HCN(g) + 7.3 CH4(g) + 0.62 HCl(g) + 0.14 NH3(g)", "route": "One closed route along that cycle's net flows, for one unit of Co. Others run beside it, so its net reaction needn't be the balance. On balance this route takes up no AlCl3.", "net": {"reaction": "Co(iPr-dad)2(g) + 10 H2(g) → Co(s) + 4 HCN(g) + 12 CH4(g)", "electronic energy, and free energy at 200, 300 and 400 °C with each gas at 1 bar, in eV": {"rev-vdW-DF2": [-3.18, -7.14, -8.1, -9.02], "r²SCAN+rVV10": [-3.51, -7.47, -8.43, -9.35], "optB88-vdW": [-3.24, -7.2, -8.16, -9.08], "RPBE": [-6.82, -10.78, -11.74, -12.66]}, "agreement": "The functionals agree on the sign at 300 °C, where they differ by up to 3.64 eV, or 40% of its mean size.", "by_other_methods": {"about": "Enthalpy at 298 K, partly from measurement. The gases and the solid's free atoms are in each method, in Gaussians, with rev-vdW-DF2's vibrations. The atoms condense by their elements' measured enthalpies of sublimation (CRC Handbook, 2000), and a compound forms from its elements in rev-vdW-DF2. It has no spin–orbit coupling, whose lowering of a heavy atom would put deposition further downhill. No rate or simulation uses it. Against the tabulated enthalpies of 12 reductions of gaseous halides and oxides by H₂, the mean absolute error was 0.46 eV (20% of the mean size) in ωB97M-V, 0.55 (23%) in ωB97M(2) and 0.35 (15%) in CCSD(T). So ωB97M-V missed our pass mark (0.5 eV and 15%). On the 26 reactions by which the slabs' methods were checked, the mean absolute error was 0.72 eV (21% of the mean size) in ωB97M-V, 0.85 (25%) in ωB97M(2) and 0.32 (9.4%) in CCSD(T). On the 3 that burn ligands, the mean absolute error was 1.68 eV (2.7% of the mean size) in ωB97M-V, 1.68 (2.7%) in ωB97M(2) and 0.32 (2.1%) in CCSD(T) (on the 1 that gave a value). No scored case had Rh or Ir. The double hybrid ωB97M(2) can break down on Ni and Co complexes: it gives 4.0 eV for Ni(CO)4 → Ni + 4 CO, over twice CCSD(T)'s 1.9. No scored case had Co.", "enthalpy_at_25_°C_eV": {"ωB97M-V": -3.96, "ωB97M(2)": -3.95}}}, "doses": [{"dose": "Co(iPr-dad)2", "sum": "Co(iPr-dad)2(g) → Co(s) + 4 CCC* + 16 H2(g) + 4 CN*", "steps": [{"step": "Co(iPr-dad)2(g) → Co(iPr-dad)2*", "rev-vdW-DF2": [-2.33, 0.0, 3.6, 3.6, 3.6], "r²SCAN+rVV10": [-2.47, 0.0, 3.6, 3.6, 3.6], "optB88-vdW": [-2.32, 0.0, 3.6, 3.6, 3.6], "RPBE": [1.42, 1.42, -21.8, -19.1, -17.1]}, {"step": "Co(iPr-dad)2* → Co(CH3CH(CH3)NCHCHNC(CH3)CH3)(iPr-dad)* + H*", "rev-vdW-DF2": [-1.91, 0.41, 10.1, 10.6, 11.0], "r²SCAN+rVV10": [-1.88, 0.56, 8.5, 9.3, 9.9], "optB88-vdW": [-1.72, 0.46, 9.5, 10.2, 10.6], "RPBE": [-1.75, 0.22, 12.1, 12.3, 12.5], "bonds_at_the_saddle": "C–H 1.57 Å", "log10_prefactor": 14.2}, {"step": "Co(CH3CH(CH3)NCHCHNC(CH3)CH3)(iPr-dad)* → Co(iPr-dad)* + CH3CH(CH3)NCHCHNC(CH3)CH3*", "rev-vdW-DF2": [-0.4, 1.08, 1.9, 3.9, 5.3], "r²SCAN+rVV10": [2.1, 4.1, 5.4], "optB88-vdW": [-0.24, 0.96, 3.2, 4.9, 6.2], "RPBE": [-0.65, 0.57, 7.3, 8.3, 9.1], "bonds_at_the_saddle": "Co–N 2.74 Å", "log10_prefactor": 13.4}, {"step": "Co(iPr-dad)* → Co(CH3CH(CH3)NCHCHNC(CH3)CH3)* + H*", "rev-vdW-DF2": [-0.33, 0.12, 12.5, 12.6, 12.6], "r²SCAN+rVV10": [-0.38, 0.09, 12.7, 12.8, 12.8], "optB88-vdW": [-0.3, 0.15, 12.2, 12.3, 12.4], "RPBE": [-0.41, 0.2, 11.6, 11.8, 12.0], "bonds_at_the_saddle": "C–H 1.57 Å", "log10_prefactor": 13.6}, {"step": "Co(CH3CH(CH3)NCHCHNC(CH3)CH3)* → Co* + CH3CH(CH3)NCHCHNC(CH3)CH3*", "rev-vdW-DF2": [-0.3, 1.08, 1.7, 3.6, 5.0], "r²SCAN+rVV10": [-0.03, -0.5, 1.8, 3.4], "optB88-vdW": [-0.23, 1.02, 2.2, 4.1, 5.4], "RPBE": [-0.1, 1.16, 0.7, 2.8, 4.3], "bonds_at_the_saddle": "Co–N 2.67 Å", "log10_prefactor": 13.1}, {"step": "CH3CH(CH3)NCHCHNC(CH3)CH3* → CH3CH(CH3)NCHCHNC(CH2)CH3* + H*", "times": "2", "rev-vdW-DF2": [-0.7, 0.77, 7.0, 8.2, 9.0], "r²SCAN+rVV10": [-0.87, 0.71, 7.7, 8.8, 9.5], "optB88-vdW": [-0.6, 0.78, 7.0, 8.2, 9.0], "RPBE": [-0.46, 0.8, 6.7, 7.9, 8.8], "bonds_at_the_saddle": "C–H 1.53 Å", "log10_prefactor": 15.0}, {"step": "CH3CH(CH3)NCHCHNC(CH2)CH3* → CH3CH(CH3)NCHCHNC(CH)CH3* + H*", "times": "2", "rev-vdW-DF2": [-0.27, 0.25, 11.5, 11.9, 12.1], "r²SCAN+rVV10": [-0.28, 0.25, 11.6, 11.9, 12.1], "optB88-vdW": [-0.26, 0.28, 11.3, 11.7, 11.9], "RPBE": [-0.26, 0.28, 11.2, 11.6, 11.9], "bonds_at_the_saddle": "C–H 1.67 Å", "log10_prefactor": 14.1}, {"step": "CH3CH(CH3)NCHCHNC(CH)CH3* → CH3CH(CH3)NCCHNC(CH)CH3* + H*", "times": "2", "rev-vdW-DF2": [-0.47, 0.8, 5.8, 7.1, 8.0], "r²SCAN+rVV10": [-0.56, 0.73, 6.5, 7.7, 8.6], "optB88-vdW": [-0.42, 0.81, 5.7, 7.0, 8.0], "RPBE": [-0.47, 0.73, 6.5, 7.7, 8.5], "bonds_at_the_saddle": "C–H 1.46 Å", "log10_prefactor": 14.1}, {"step": "CH3CH(CH3)NCCHNC(CH)CH3* → CH3CH(CH3)NCCHNC(C)CH3* + H*", "times": "2", "rev-vdW-DF2": [-0.05, 0.73, 6.8, 7.9, 8.8], "r²SCAN+rVV10": [-0.08, 0.77, 6.4, 7.6, 8.5], "optB88-vdW": [0.01, 0.76, 6.5, 7.7, 8.5], "RPBE": [0.0, 0.85, 5.5, 6.8, 7.8], "bonds_at_the_saddle": "C–H 1.54 Å", "log10_prefactor": 14.3}, {"step": "CH3CH(CH3)NCCHNC(C)CH3* → CH3CH(CH3)NCCHN* + CH3CC*", "times": "2", "rev-vdW-DF2": [0.05, 0.82, 5.1, 6.6, 7.6], "r²SCAN+rVV10": [-0.24, 0.73, 6.2, 7.5, 8.4], "optB88-vdW": [0.03, 0.85, 4.9, 6.4, 7.5], "RPBE": [-0.12, 0.91, 4.2, 5.9, 7.0], "bonds_at_the_saddle": "C–N 1.79 Å", "log10_prefactor": 13.9}, {"step": "CH3CH(CH3)NCCHN* → CH3C(CH3)NCCHN* + H*", "times": "2", "rev-vdW-DF2": [-0.55, 0.79, 6.1, 7.3, 8.1], "r²SCAN+rVV10": [-0.52, 0.88, 5.2, 6.5, 7.5], "optB88-vdW": [-0.48, 0.81, 5.9, 7.1, 7.9], "RPBE": [-0.5, 1.0, 3.9, 5.5, 6.6], "bonds_at_the_saddle": "C–H 1.45 Å", "log10_prefactor": 14.2}, {"step": "CH3C(CH3)NCCHN* → CH3C(CH2)NCCHN* + H*", "times": "2", "rev-vdW-DF2": [-0.21, 0.87, 5.1, 6.5, 7.4], "r²SCAN+rVV10": [-0.38, 0.82, 5.6, 6.9, 7.7], "optB88-vdW": [-0.04, 0.94, 4.3, 5.8, 6.8], "RPBE": [0.36, 1.17, 1.9, 3.8, 5.1], "bonds_at_the_saddle": "C–H 1.52 Å", "log10_prefactor": 14.1}, {"step": "CH3C(CH2)NCCHN* → CH3C(CH)NCCHN* + H*", "times": "2", "rev-vdW-DF2": [-0.33, 0.25, 11.6, 12.0, 12.2], "r²SCAN+rVV10": [-0.44, 0.24, 11.7, 12.0, 12.2], "optB88-vdW": [-0.32, 0.28, 11.3, 11.7, 12.0], "RPBE": [-0.43, 0.27, 11.3, 11.7, 12.0], "bonds_at_the_saddle": "C–H 1.67 Å", "log10_prefactor": 14.1}, {"step": "CH3C(CH)NCCHN* → CH3C(C)NCCHN* + H*", "times": "2", "rev-vdW-DF2": [-0.3, 0.32, 11.8, 12.3, 12.6], "r²SCAN+rVV10": [-0.19, 10.4, 11.1, 11.6], "optB88-vdW": [-0.28, 0.36, 11.4, 11.9, 12.3], "RPBE": [-0.43, 0.2, 13.0, 13.1, 13.1], "bonds_at_the_saddle": "C–H 1.57 Å", "log10_prefactor": 15.1}, {"step": "CH3C(C)NCCHN* → CH3C(C)NC* + HCN*", "times": "2", "rev-vdW-DF2": [-0.44, 0.8, 3.0, 4.6], "r²SCAN+rVV10": [-0.6, 0.8, 3.1, 4.7], "optB88-vdW": [1.38, -0.2, 2.2, 3.9], "RPBE": [-0.53, 1.17, 2.0, 4.1, 5.5], "bonds_at_the_saddle": "C–C 1.81 Å", "log10_prefactor": 14.3}, {"step": "CH3C(C)NC* → CH3CC* + CN*", "times": "2", "rev-vdW-DF2": [-0.17, 0.79, 4.5, 5.9, 7.0], "r²SCAN+rVV10": [-0.48, 0.59, 6.5, 7.6, 8.4], "optB88-vdW": [-0.21, 0.75, 4.9, 6.3, 7.2], "RPBE": [-0.03, 0.92, 3.1, 4.8, 6.0], "bonds_at_the_saddle": "N–C 1.89 Å", "log10_prefactor": 12.8}, {"step": "CH3CC* → CH2CC* + H*", "times": "4", "rev-vdW-DF2": [0.12, 0.99, 3.4, 4.9, 6.0], "r²SCAN+rVV10": [0.1, 1.0, 3.2, 4.8, 5.9], "optB88-vdW": [0.16, 1.05, 2.7, 4.4, 5.5], "RPBE": [0.19, 1.15, 1.6, 3.5, 4.8], "bonds_at_the_saddle": "C–H 1.59 Å", "log10_prefactor": 13.6}, {"step": "CH2CC* → CHCC* + H*", "times": "4", "rev-vdW-DF2": [0.03, 0.83, 4.7, 6.0, 6.9], "r²SCAN+rVV10": [-0.09, 0.77, 5.3, 6.5, 7.3], "optB88-vdW": [0.1, 0.95, 3.4, 4.9, 6.0], "RPBE": [0.39, 1.12, 1.5, 3.3, 4.6], "bonds_at_the_saddle": "C–H 1.62 Å", "log10_prefactor": 13.2}, {"step": "CHCC* → CCC* + H*", "times": "4", "rev-vdW-DF2": [-0.13, 0.68, 7.2, 8.2, 9.0], "r²SCAN+rVV10": [-0.19, 0.71, 6.8, 7.9, 8.7], "optB88-vdW": [-0.05, 0.75, 6.4, 7.6, 8.5], "RPBE": [-0.15, 0.69, 7.1, 8.1, 8.9], "bonds_at_the_saddle": "C–H 1.68 Å", "log10_prefactor": 14.2}, {"step": "HCN* → CN* + H*", "times": "2", "rev-vdW-DF2": [-0.03, 0.97, 4.6, 6.3, 7.4], "r²SCAN+rVV10": [-0.03, 1.04, 3.9, 5.7, 6.9], "optB88-vdW": [-0.02, 1.01, 4.2, 5.9, 7.1], "RPBE": [-0.11, 0.88, 5.6, 7.0, 8.1], "bonds_at_the_saddle": "C–H 1.41 Å", "log10_prefactor": 14.8}, {"step": "2 H* → H2*, with no saddle by assumption", "times": "16", "note": "Many starts of H2* fell apart as they relaxed on the learned potential PET-MAD, so the simulation lets it split and rejoin with no saddle, beside any path that has one. DFT didn't test that.", "reaction_energy_eV": {"rev-vdW-DF2": 1.43, "r²SCAN+rVV10": 1.67, "optB88-vdW": 1.3, "RPBE": 1.2}}, {"step": "H2* → H2(g)", "times": "16", "rev-vdW-DF2": [0.04, 0.04, 11.6, 11.5, 11.4], "r²SCAN+rVV10": [0.04, 0.04, 11.7, 11.6, 11.5], "optB88-vdW": [0.05, 0.05, 11.5, 11.4, 11.3], "RPBE": [0.0, 0.0, 12.1, 11.9, 11.8], "log10_prefactor": 11.9}, {"step": "Co* → Co(s)", "note": "r²SCAN+rVV10's energy is left out, since the adatom's borrowed change with spin wouldn't cancel against the solid's own. That functional's simulation still uses it.", "reaction_energy_eV": {"rev-vdW-DF2": -0.96, "optB88-vdW": -0.91, "RPBE": -0.7}}]}, {"dose": "H2", "sum": "4 CCC* + 26 H2(g) + 4 CN* → 4 HCN(g) + 12 CH4(g)", "steps": [{"step": "H2(g) → H2*", "times": "26", "rev-vdW-DF2": [-0.04, 0.0, 5.8, 5.7, 5.7], "r²SCAN+rVV10": [-0.04, 0.0, 5.8, 5.7, 5.7], "optB88-vdW": [-0.05, 0.0, 5.8, 5.7, 5.7], "RPBE": [0.0, 0.0, 5.8, 5.7, 5.7]}, {"step": "H2* → 2 H*, with no saddle by assumption", "times": "26", "note": "Many starts of H2* fell apart as they relaxed on the learned potential PET-MAD, so the simulation lets it split and rejoin with no saddle, beside any path that has one. DFT didn't test that.", "reaction_energy_eV": {"rev-vdW-DF2": -1.43, "r²SCAN+rVV10": -1.67, "optB88-vdW": -1.3, "RPBE": -1.2}}, {"step": "CCC* + H* → CHCC*", "times": "4", "rev-vdW-DF2": [0.13, 0.81, 4.2, 5.8, 6.8], "r²SCAN+rVV10": [0.19, 0.9, 3.3, 5.0, 6.2], "optB88-vdW": [0.05, 0.8, 4.3, 5.9, 6.9], "RPBE": [0.15, 0.84, 4.0, 5.5, 6.6], "bonds_at_the_saddle": "C–H 1.68 Å", "log10_prefactor": 12.9}, {"step": "CHCC* → C2* + CH*", "times": "4", "rev-vdW-DF2": [-0.06, 0.77, 4.9, 6.3, 7.3], "r²SCAN+rVV10": [-0.04, 0.78, 4.9, 6.3, 7.2], "optB88-vdW": [-0.09, 0.81, 4.5, 6.0, 7.0], "RPBE": [-0.08, 0.68, 5.9, 7.2, 8.0], "bonds_at_the_saddle": "C–C 1.98 Å", "log10_prefactor": 13.1}, {"step": "CN* + H* → HCN*", "times": "4", "rev-vdW-DF2": [0.03, 1.0, 2.5, 4.3, 5.7], "r²SCAN+rVV10": [0.03, 1.07, 1.7, 3.7, 5.1], "optB88-vdW": [0.02, 1.03, 2.2, 4.1, 5.4], "RPBE": [0.11, 0.99, 2.5, 4.4, 5.7], "bonds_at_the_saddle": "C–H 1.41 Å", "log10_prefactor": 13.1}, {"step": "HCN* → HCN(g)", "times": "4", "rev-vdW-DF2": [2.29, 2.29, -6.8, -2.6, 0.3], "r²SCAN+rVV10": [2.67, 2.67, -10.8, -5.9, -2.5], "optB88-vdW": [2.17, 2.17, -5.5, -1.6, 1.2], "RPBE": [1.47, 1.47, 1.9, 4.6, 6.4], "log10_prefactor": 17.5}, {"step": "C2* + H* → CHC*", "times": "4", "rev-vdW-DF2": [-0.28, 1.02, 2.3, 4.2, 5.5], "r²SCAN+rVV10": [-0.32, 1.02, 2.3, 4.2, 5.5], "optB88-vdW": [-0.27, 1.8, 3.8, 5.2], "RPBE": [0.99, 2.5, 4.4, 5.7], "bonds_at_the_saddle": "C–H 1.62 Å", "log10_prefactor": 13.1}, {"step": "CHC* + H* → C2H2*", "times": "4", "rev-vdW-DF2": [-0.25, 0.92, 3.8, 5.5, 6.8], "r²SCAN+rVV10": [-0.3, 0.96, 3.4, 5.2, 6.5], "optB88-vdW": [-0.25, 0.95, 3.4, 5.2, 6.5], "RPBE": [-0.32, 0.85, 4.5, 6.1, 7.3], "bonds_at_the_saddle": "C–H 1.58 Å", "log10_prefactor": 13.6}, {"step": "C2H2* → 2 CH*", "times": "4", "rev-vdW-DF2": [0.31, 1.62, -3.6, -0.7, 1.4], "r²SCAN+rVV10": [0.37, 1.71, -4.6, -1.5, 0.7], "optB88-vdW": [0.34, 1.58, -3.2, -0.4, 1.7], "RPBE": [0.26, 1.63, -3.7, -0.8, 1.3], "bonds_at_the_saddle": "C–C 2.11 Å", "log10_prefactor": 13.6}, {"step": "CH* + H* → CH2*", "times": "12", "rev-vdW-DF2": [0.65, 0.69, 5.7, 7.0, 8.0], "r²SCAN+rVV10": [0.65, 0.7, 5.6, 6.9, 7.9], "optB88-vdW": [0.65, 0.71, 5.5, 6.9, 7.9], "RPBE": [0.62, 0.68, 5.8, 7.1, 8.1], "bonds_at_the_saddle": "C–H 1.50 Å", "log10_prefactor": 13.1}, {"step": "CH2* + H* → CH3*", "times": "12", "rev-vdW-DF2": [0.11, 0.5, 6.8, 7.8, 8.6], "r²SCAN+rVV10": [0.19, 0.62, 5.5, 6.8, 7.7], "optB88-vdW": [0.01, 0.44, 7.4, 8.3, 9.0], "RPBE": [0.02, 7.3, 8.2, 8.9], "bonds_at_the_saddle": "C–H 1.72 Å", "log10_prefactor": 12.2}, {"step": "CH3* + H* → CH4*", "times": "12", "rev-vdW-DF2": [0.46, 2.0, 4.1, 5.6], "r²SCAN+rVV10": [0.7, 1.21, 0.3, 2.7, 4.4], "optB88-vdW": [0.29, 1.0, 2.6, 4.6, 6.0], "RPBE": [-0.03, 0.9, 3.7, 5.5, 6.7], "bonds_at_the_saddle": "C–H 1.51 Å", "log10_prefactor": 13.4}, {"step": "CH4* → CH4(g)", "times": "12", "rev-vdW-DF2": [0.12, 0.12, 11.6, 11.6, 11.6], "r²SCAN+rVV10": [0.13, 0.13, 11.5, 11.5, 11.5], "optB88-vdW": [0.15, 0.15, 11.2, 11.3, 11.3], "RPBE": [-0.05, 0.0, 13.0, 13.1, 12.8], "log10_prefactor": 12.6}]}]}, "competing_reactions": {"fastest_steps_of_each_reactant_and_ligand": {"Co(iPr-dad)2*": [{"step": "Co(iPr-dad)2* → Co(CH3CH(CH3)NCHCHNC(CH3)CH3)(iPr-dad)* + H*", "values": "as above"}, {"step": "Co(iPr-dad)2* → Co(iPr-dad)* + iPr-dad*", "note": "Its top is the highest of several saddles.", "rev-vdW-DF2": [-2.15, 0.95, 5.3, 6.9, 8.1], "r²SCAN+rVV10": [-2.1, 0.7, 3.2, 4.9], "optB88-vdW": [-1.92, 0.84, 6.4, 7.8, 8.9], "RPBE": [-2.43, 0.0, 13.0, 13.1, 13.1], "bonds_at_the_saddle": "Co–N 2.71 Å", "log10_prefactor": 15.3}, {"step": "Co(iPr-dad)2* → Co(iPr-dad)2(g)", "rev-vdW-DF2": [2.33, 2.33, -1.5, 2.8, 5.8], "r²SCAN+rVV10": [2.47, 2.47, -3.0, 1.5, 4.7], "optB88-vdW": [2.32, 2.32, -1.3, 2.9, 5.9], "RPBE": [-1.42, 0.0, 13.0, 13.1, 13.1], "log10_prefactor": 23.3}], "AlCl3*": [{"step": "AlCl3* → AlCl2* + Cl*, with no saddle by assumption", "note": "Many starts of AlCl3* fell apart as they relaxed on the learned potential PET-MAD, so the simulation lets it split and rejoin with no saddle, beside any path that has one. DFT didn't test that.", "reaction_energy_eV": {"rev-vdW-DF2": -0.4, "r²SCAN+rVV10": -0.63, "optB88-vdW": -0.3, "RPBE": -0.29}}, {"step": "AlCl3* → AlCl2* + Cl*", "note": "Its top is the highest of several saddles.", "rev-vdW-DF2": [-0.4, 8.6, 9.3, 9.8], "r²SCAN+rVV10": [-0.63, 0.2, 10.2, 10.6, 10.9], "optB88-vdW": [-0.3, 0.43, 7.8, 8.6, 9.1], "RPBE": [-0.29, 0.48, 7.2, 8.1, 8.8], "bonds_at_the_saddle": "Al–Cl 2.51 Å", "log10_prefactor": 12.4}, {"step": "AlCl3* → AlCl3(g)", "rev-vdW-DF2": [1.95, 1.95, -3.9, -0.4, 2.0], "r²SCAN+rVV10": [2.07, 2.07, -5.1, -1.5, 1.1], "optB88-vdW": [1.96, 1.96, -4.0, -0.5, 1.9], "RPBE": [0.97, 0.97, 6.6, 8.2, 9.3], "log10_prefactor": 16.7}], "H2*": [{"step": "H2* → H2(g)", "values": "as above"}, {"step": "H2* → 2 H*", "rev-vdW-DF2": [-1.43, 0.07, 10.5, 10.5, 10.6], "r²SCAN+rVV10": [-1.67, 0.01, 11.1, 11.1, 11.1], "optB88-vdW": [-1.3, 0.08, 10.3, 10.4, 10.5], "RPBE": [-1.2, 0.15, 9.6, 9.8, 10.0], "bonds_at_the_saddle": "H–H 0.76 Å", "log10_prefactor": 11.1}], "iPr-dad*": [{"step": "iPr-dad* → 2 CH3CH(CH3)NCH*", "rev-vdW-DF2": [-0.56, 0.33, 9.9, 10.5, 10.9], "r²SCAN+rVV10": [-0.73, 0.28, 10.5, 11.0, 11.4], "optB88-vdW": [-0.53, 0.36, 9.6, 10.2, 10.7], "RPBE": [-0.71, 0.34, 9.8, 10.4, 10.9], "bonds_at_the_saddle": "C–C 1.79 Å", "log10_prefactor": 13.4}, {"step": "iPr-dad* → CH3CH(CH3)NCHCHNC(CH3)CH3* + H*", "rev-vdW-DF2": [-0.17, 0.62, 7.2, 8.1, 8.8], "r²SCAN+rVV10": [-0.23, 0.59, 7.5, 8.4, 9.0], "optB88-vdW": [-0.04, 0.75, 5.8, 7.0, 7.9], "RPBE": [0.03, 0.81, 5.2, 6.5, 7.4], "bonds_at_the_saddle": "C–H 1.42 Å", "log10_prefactor": 13.6}, {"step": "iPr-dad* → iPr-dad(g)", "rev-vdW-DF2": [3.23, 3.23, -14.1, -8.1, -4.0], "r²SCAN+rVV10": [3.58, 3.58, -17.8, -11.2, -6.6], "optB88-vdW": [3.19, 3.19, -13.6, -7.8, -3.7], "RPBE": [0.92, 0.92, 10.6, 12.2, 13.1], "log10_prefactor": 20.3}]}, "the_precursor_alone": {"about": "One dose and purge of the precursor on the clean face at 400 °C, in rev-vdW-DF2's simulation.", "gases_given_off_less_taken_up_per_nm2": {"H2(g)": 12, "HCN(g)": 1.4, "Co(iPr-dad)2(g)": -0.78}, "left_on_each_nm2": {"CCC*": 3.0, "CN*": 1.7, "Co*": 0.24, "C*": 0.11, "C2*": 0.071}, "one_of_its_routes": "Co(iPr-dad)2(g) → Co(s) + 2 HCN(g) + 4 CCC* + 15 H2(g) + 2 CN*", "steps": [{"step": "Co(iPr-dad)2(g) → Co(iPr-dad)2*", "values": "as above"}, {"step": "Co(iPr-dad)2* → Co(CH3CH(CH3)NCHCHNC(CH3)CH3)(iPr-dad)* + H*", "values": "as above"}, {"step": "Co(CH3CH(CH3)NCHCHNC(CH3)CH3)(iPr-dad)* → Co(iPr-dad)* + CH3CH(CH3)NCHCHNC(CH3)CH3*", "values": "as above"}, {"step": "Co(iPr-dad)* → Co(CH3CH(CH3)NCHCHNC(CH3)CH3)* + H*", "values": "as above"}, {"step": "Co(CH3CH(CH3)NCHCHNC(CH3)CH3)* → Co* + CH3CH(CH3)NCHCHNC(CH3)CH3*", "values": "as above"}, {"step": "CH3CH(CH3)NCHCHNC(CH3)CH3* → CH3CH(CH3)NCHCHNC(CH2)CH3* + H*", "times": "2", "values": "as above"}, {"step": "CH3CH(CH3)NCHCHNC(CH2)CH3* → CH3CH(CH3)NCHCHNC(CH)CH3* + H*", "times": "2", "values": "as above"}, {"step": "CH3CH(CH3)NCHCHNC(CH)CH3* → CH3CH(CH3)NCCHNC(CH)CH3* + H*", "times": "2", "values": "as above"}, {"step": "CH3CH(CH3)NCCHNC(CH)CH3* → CH3CH(CH3)NCCHNC(C)CH3* + H*", "times": "2", "values": "as above"}, {"step": "CH3CH(CH3)NCCHNC(C)CH3* → CH3CH(CH3)NCCHN* + CH3CC*", "times": "2", "values": "as above"}, {"step": "CH3CH(CH3)NCCHN* → CH3C(CH3)NCCHN* + H*", "times": "2", "values": "as above"}, {"step": "CH3C(CH3)NCCHN* → CH3C(CH2)NCCHN* + H*", "times": "2", "values": "as above"}, {"step": "CH3C(CH2)NCCHN* → CH3C(CH)NCCHN* + H*", "times": "2", "values": "as above"}, {"step": "CH3C(CH)NCCHN* → CH3C(C)NCCHN* + H*", "times": "2", "values": "as above"}, {"step": "CH3C(C)NCCHN* → CH3C(C)NC* + HCN*", "times": "2", "values": "as above"}, {"step": "CH3C(C)NC* → CH3CC* + CN*", "times": "2", "values": "as above"}, {"step": "CH3CC* → CH2CC* + H*", "times": "4", "values": "as above"}, {"step": "CH2CC* → CHCC* + H*", "times": "4", "values": "as above"}, {"step": "CHCC* → CCC* + H*", "times": "4", "values": "as above"}, {"step": "HCN* → HCN(g)", "times": "2", "values": "as above"}, {"step": "2 H* → H2*, with no saddle by assumption", "times": "15", "values": "as above"}, {"step": "H2* → H2(g)", "times": "15", "values": "as above"}, {"step": "Co* → Co(s)", "values": "as above"}]}, "by_thermodynamics": {"about": "Each reactant's most favourable overall reaction by itself or with the film, whatever its rate, among the calculated solids and this network's gases, by rev-vdW-DF2's free energy at 300 °C.", "Co(iPr-dad)2": {"reaction": "4 CoAl(s) + Co(iPr-dad)2(g) → 4 AlN(s) + 5 Co(s) + 8 C(s) + 8 CH4(g)", "electronic energy, and free energy at 200, 300 and 400 °C with each gas at 1 bar, in eV": {"rev-vdW-DF2": [-12.35, -17.13, -17.98, -18.8], "r²SCAN+rVV10": [-13.73, -18.5, -19.35, -20.18], "optB88-vdW": [-13.22, -18.0, -18.84, -19.67], "RPBE": [-11.36, -16.14, -16.98, -17.81]}, "agreement": "The functionals agree on the sign at 300 °C, where they differ by up to 2.37 eV, or 13% of its mean size."}, "AlCl3": {"reaction": "AlCl3(g) → 1/2 [AlCl3]2(g)", "electronic energy, and free energy at 200, 300 and 400 °C with each gas at 1 bar, in eV": {"rev-vdW-DF2": [-0.63, -0.22, -0.14, -0.06], "r²SCAN+rVV10": [-0.72, -0.3, -0.23, -0.15], "optB88-vdW": [-0.65, -0.24, -0.16, -0.08], "RPBE": [-0.46, -0.05, 0.03, 0.11]}, "agreement": "The functionals disagree on the sign at 300 °C, where they differ by up to 0.26 eV, or 186% of its mean size."}, "H2": "none"}, "decomposition_in_the_gas": {"method": "Single points in Gaussian bases in our DFT code, on PBE0-D3(BJ) structures, for the single steps that a search with the learned potential OrbMol-v2 found likeliest. Saddles have transition-state theory's rates, and bonds that break without one a ceiling, from rejoining at every collision. The rates are for 10 Pa of the vapour in 100 Pa of N2, and are forward ones alone, so less is lost where the products rejoin. Surfaces, chains and routes of several steps aren't counted, and can be far faster. Against 5 measured rates of silanes' and aluminium alkyls' eliminations at high pressure, the rates were off by a mean factor of 18.1 in ωB97M-V, 19.8 in PBE0-D3(BJ) and 86.0 in r²SCAN-D4. As free-energy barriers, in ωB97M-V, 8 differences between them of over 0.2 eV (0.68 on average) were 29% off, and 100% had the right sign. So ωB97M-V missed our pass mark (tenfold, with differences under 50% off and 85% right in sign). No transition metal's rate was checked, nor the slowing at low pressure. These rates aren't in the simulation.", "Co(iPr-dad)2": {"fastest_at_400_°C": "Co(iPr-dad)2 → Co(CH3CH(CH3)NCHCHNCHCH3)(iPr-dad) + CH3", "doubts": ["The total lacks Co(iPr-dad)2 → Co(CH3CH(CH3)NCHCHNH)(iPr-dad) + CH3CHCH2, which has no rate but may be faster."], "log10 of a ceiling on the calculated channels' forward rate per second at 200, 300 and 400 °C": {"ωB97M-V": [-4.6, -0.4, 2.6], "PBE0-D3(BJ)": [-3.8, 0.3, 3.2], "r²SCAN-D4": [-2.3, 1.6, 4.3], "ωB97M(2)": [-4.8, -0.5, 2.5]}}, "AlCl3": {"fastest_at_400_°C": "AlCl3 → AlCl2 + Cl", "log10 of a ceiling on the calculated channels' forward rate per second at 200, 300 and 400 °C": {"ωB97M-V": [-40.4, -30.4, -24.0], "PBE0-D3(BJ)": [-38.6, -28.8, -22.6], "r²SCAN-D4": [-38.8, -29.1, -22.9], "ωB97M(2)": [-39.3, -29.6, -23.4], "CCSD(T)": [-39.3, -29.6, -23.4]}, "notes_on_the_results": {"doubts": ["The splitting of Al2Cl6 isn't counted as decomposition. In ωB97M-V, 0.134% of the formula units in 10 Pa are single AlCl3 at 100 °C, and 99.8% at 400 °C. The total lacks their reactions with each other, and the oligomers' own channels."]}}, "H2": {"fastest_at_400_°C": "H2 → 2 H", "log10 of a ceiling on the calculated channels' forward rate per second at 200, 300 and 400 °C": {"ωB97M-V": [-39.8, -31.6, -25.8], "PBE0-D3(BJ)": [-38.0, -30.1, -24.5], "r²SCAN-D4": [-39.4, -31.3, -25.6], "ωB97M(2)": [-39.8, -31.6, -25.8], "CCSD(T)": [-40.2, -31.9, -26.1]}}}}, "simulated_growth": {"about": "Simulated every 25 °C. Growth is the metal's atoms a nm² in the last cycle, and counts from 0.15. It's unlimited, as in chemical vapour deposition, if it's over 30 or if a dose of the precursor by itself still deposits over a quarter as much after 200 to 1,900 s of it, on the shared steps, which lack any traps or routes that this cycle's add. That deposit may then still be changing, by tenfold or more. What one reactant deposits otherwise is named at about that share, and etching is a net loss of the metal. Such rates assume an endless supply of gas. Self-limited growth needn't be saturated, since the cycle may clear the residues that stop a reactant by itself. A window is where growth is self-limited, the metal's share of the deposit is within 9 at.% of the film's, the precursor doesn't go on depositing with its residues, and no foreign solid is named. One is named only if it's favoured at the end of every dose (in unlimited growth, of the precursor's), among the elements and the incomplete set of compounds, nearly all binary, that were calculated. The face also has to hold over one atom a nm² of each of its foreign elements, even if only in whole ligands, so a solid may be favoured within a window too. Of several, the one that gains most for each of its atoms is named, though another may be more stable. Wherever growth passed those tests as self-limited, up to five cycles were also run with the precursor's dose 100 times as long, and likewise with that of any co-reactant with Al or Zn. The precursor's part of a deposit is its metal, and that co-reactant's is all the rest. Unless that part was then under 4.5 atoms a nm², or under 7.5 times the usual growth, whole runs followed with the dose 10 and 100 times as long, and one that swings gives its mean. A rise from one length to the next is steep if each usual dose's length adds over 0.15 atoms a nm², and over a quarter of the usual growth. Growth doesn't count as self-limited where that part passes 45 atoms a nm² (80 for the precursor on a metal, with a co-reactant of Si or B, or with one of Al or Zn where the precursor alone deposits under 0.15) with or after a steep rise, even if it then levels off. Where the hundredfold dose gave under 45, but over 13.5 and over 22.5 times the usual growth, a dose 1,000 times as long was run too, which counts only if its own rise is steep. All those runs start from the clean face, which a longer dose can poison sooner, so a rise can be missed. The amounts are given up to 400 °C, and not for the further runs. All four functionals put every checked deposition from a halide, a carbonyl or RuO4 too far uphill, by about half of its enthalpy's mean size, so a lack of growth, or etching, may be false even where they agree.", "doubt": "The precursor's carbon has no sink in the model's main runs, so any that stays shuts the face, and limits the growth by assumption. A lack of deposition by the precursor alone, or a window's upper end, is therefore no sign that it's stable. In the other limit, if its carbon can also become graphite with no barrier, which may be too easy, the precursor alone first goes on depositing at 475 °C in rev-vdW-DF2. Only bare C atoms and chains become graphite, so any other fragments can jam the face, and delay that by over 100 K.", "rev-vdW-DF2": {"outcomes": {"50 to 325 °C": "no growth of CoAl, with solid AlN favoured", "350 to 375 °C": "self-limited growth, off the film's composition, with solid AlN favoured", "400 °C": "self-limited growth, off the film's composition", "425 to 450 °C": "self-limited growth", "475 to 500 °C": "self-limited growth, off the film's composition; a dose converts or removes nearly all of the main solid within reach, so the amounts may depend on that assumed depth", "525 to 625 °C": "self-limited growth, off the film's composition", "650 °C": "no growth of CoAl"}, "°C": [100, 150, 200, 250, 300, 350, 400], "Co in a cycle": [0, 0, 0.0098, 0.11, 0.054, 0.32, 0.5], "Al in a cycle": [0, 0, 0, 0, 0, 0.026, 0.26], "Co from the precursor alone, with no sink for its carbon": [0, 0, 0, 0, 0, 0, 0], "Co from the precursor alone, if its residues can form solids, and its carbon graphite, with no barrier": [0, 0, 0, 0, 0, 0.011, 0.046], "C left in broken ligands by its first dose": [16, 15], "at_325_°C_where_the_cycles_give_no_growth": {"left_on_each_nm2": {"AlCl*": 5.2, "N*": 3.7, "Cl*": 1.4, "CN*": 0.27}, "most_limiting_step": "HCN* → HCN(g), in the dose and purge of H2. Its barrier on the bare face is 2.29 eV. Made ten times faster both ways, it raises the growth a few cycles later from 0.13 to 0.54, the most of 35 tried that pile up no residue. Over the last 20 of 200 more cycles the mean growth is 0.55 with that haste, and 0.13 without."}}, "r²SCAN+rVV10": {"outcomes": {"50 to 350 °C": "no growth of CoAl, with solid AlN favoured", "375 to 500 °C": "self-limited growth, off the film's composition, with solid AlN favoured", "525 °C": "self-limited growth, off the film's composition", "550 to 575 °C": "self-limited growth", "600 to 625 °C": "self-limited growth; a dose converts or removes nearly all of the main solid within reach, so the amounts may depend on that assumed depth", "650 °C": "etching; a dose converts or removes nearly all of the main solid within reach, so the amounts may depend on that assumed depth"}, "°C": [100, 150, 200, 250, 300, 350, 400], "Co in a cycle": [0, 0, 0.0062, 0.02, 0.044, 0.15, 0.3], "Al in a cycle": [0, 0, 0, 0, 0, 0, 0], "Co from the precursor alone, with no sink for its carbon": [0, 0.0096, 0, 0, 0, 0, 0], "Co from the precursor alone, if its residues can form solids, and its carbon graphite, with no barrier": [0, 0.012, 0, 0, 0, 0, 0], "C left in broken ligands by its first dose": [15, 15, 12], "at_350_°C_where_the_cycles_give_no_growth": {"left_on_each_nm2": {"AlCl*": 7.6, "N*": 3.5, "H*": 0.2, "CN*": 0.053}, "most_limiting_step": "NH2* + H* → NH3*, in the dose and purge of H2. Its barrier on the bare face is 1.41 eV. Made ten times faster both ways, it raises the growth a few cycles later from 0.15 to 0.47, the most of 31 tried that pile up no residue. Over the last 20 of 200 more cycles the mean growth is 0.47 with that haste, and 0.15 without."}}, "optB88-vdW": {"outcomes": {"50 to 225 °C": "no growth of CoAl, with solid AlN favoured", "250 to 375 °C": "self-limited growth, off the film's composition, with solid AlN favoured", "400 to 600 °C": "self-limited growth, off the film's composition", "625 °C": "no growth of CoAl", "650 °C": "etching"}, "°C": [100, 150, 200, 250, 300, 350, 400], "Co in a cycle": [0, 0, 0.04, 0.32, 0.31, 0.53, 0.56], "Al in a cycle": [0, 0, 0, 0, 0, 0.015, 0.057], "Co from the precursor alone, with no sink for its carbon": [0, 0, 0, 0, 0, 0, 0], "Co from the precursor alone, if its residues can form solids, and its carbon graphite, with no barrier": [0, 0, 0, 0, 0, 0.025, 0.12], "still_changing_in_the_last_cycle": "125 °C", "C left in broken ligands by its first dose": [15, 16, 16], "at_225_°C_where_the_cycles_give_no_growth": {"left_on_each_nm2": {"AlCl*": 7.5, "NH*": 4.1, "N*": 2.1, "H*": 0.51}, "most_limiting_step": "H* + N* → NH*, in the dose and purge of H2. Its barrier on the bare face is 1.55 eV. Made ten times faster both ways, it raises the growth a few cycles later from 0.14 to 0.33, the most of 30 tried that pile up no residue. Over the last 20 of 200 more cycles the mean growth is 0.33 with that haste, and 0.14 without."}}, "RPBE": {"outcomes": {"50 to 475 °C": "no growth of CoAl", "500 to 550 °C": "etching", "575 to 650 °C": "etching; a dose converts or removes nearly all of the main solid within reach, so the amounts may depend on that assumed depth"}, "°C": [100, 150, 200, 250, 300, 350, 400], "Co in a cycle": [0, 0, 0, 0, 0, 0, 0], "Al in a cycle": [0, 0, 0, 0, 0, -0.034, -0.023], "Co from the precursor alone, with no sink for its carbon": [0, 0, 0, 0, 0, 0, 0], "Co from the precursor alone, if its residues can form solids, and its carbon graphite, with no barrier": [0, 0, 0, 0, 0, 0, 0], "still_changing_in_the_last_cycle": "375 to 425 °C", "where_the_film_loses_almost_only_Al,_which_can't_last": "75 and 350 °C", "C left in broken ligands by its first dose": [0, 0, 0, 0, 0, 0, 0], "at_400_°C_where_the_cycles_give_no_growth": {"left_on_each_nm2": {"Co*": 2.0, "AlCl*": 0.26}}}, "rev-vdW-DF2, if every adsorbate crowds every other": {"50 to 75 °C": "no growth of CoAl", "100 to 125 °C": "no growth of CoAl, with solid AlN favoured", "150 to 275 °C": "self-limited growth, off the film's composition, with solid AlN favoured", "300 to 625 °C": "self-limited growth, off the film's composition", "650 °C": "no growth of CoAl"}, "rev-vdW-DF2, if a metal atom can join or leave the film with one halogen, as at a kink": {"50 to 325 °C": "no growth of CoAl, with solid AlN favoured", "350 to 375 °C": "self-limited growth, off the film's composition, with solid AlN favoured", "400 °C": "self-limited growth, off the film's composition", "425 to 450 °C": "self-limited growth", "475 to 500 °C": "self-limited growth, off the film's composition; a dose converts or removes nearly all of the main solid within reach, so the amounts may depend on that assumed depth", "525 to 625 °C": "self-limited growth, off the film's composition", "650 °C": "no growth of CoAl"}}, "one_simulated_cycle": {"about": "Cycle 100 of rev-vdW-DF2's simulation at 375 °C, on each nm². Only the largest amounts are given.", "doses": [{"dose": "Co(iPr-dad)2", "gases_given_off_less_taken_up": {"H2(g)": 7.3, "Co(iPr-dad)2(g)": -0.46, "HCN(g)": 0.06, "AlCl3(g)": 0.0081}, "left_after_its_purge": {"AlCl*": 3.8, "Cl*": 2.2, "CN*": 2.2, "CCC*": 1.6, "N*": 1.1, "Co*": 0.25}, "change_in_solids": {"Co(s)": 0.41, "CoAl(s)": 0.047}}, {"dose": "AlCl3", "gases_given_off_less_taken_up": {"AlCl3(g)": -0.096, "[AlCl3]2(g)": -0.0078}, "left_after_its_purge": {"AlCl*": 4.5, "CN*": 2.5, "Cl*": 1.8, "CCC*": 1.5, "N*": 0.73, "Co*": 0.25}, "change_in_solids": {"CoAl(s)": -0.64, "Co(s)": 0.64}}, {"dose": "H2", "gases_given_off_less_taken_up": {"H2(g)": -10, "CH4(g)": 3.3, "HCN(g)": 1.7, "C2H4(g)": 0.83, "HCl(g)": 0.28, "CH3CHCH2(g)": 0.19, "NH3(g)": 0.066}, "left_after_its_purge": {"AlCl*": 3.9, "Cl*": 2.2, "N*": 1.5, "Co*": 0.25}, "change_in_solids": {"CoAl(s)": 0.68, "Co(s)": -0.68}}]}, "simulated_window_up_to_400_°C": {"rev-vdW-DF2": "none", "r²SCAN+rVV10": "none", "optB88-vdW": "none", "RPBE": "none", "agreement": "No functional has one.", "rev-vdW-DF2, if every adsorbate crowds every other": "none", "rev-vdW-DF2, if a metal atom can join or leave the film with one halogen, as at a kink": "none", "self-limited growth, without the window's other conditions": {"rev-vdW-DF2": "350 to 400 °C", "r²SCAN+rVV10": "375 to 400 °C", "optB88-vdW": "250 to 400 °C", "RPBE": "none"}}}